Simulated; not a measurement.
{"formula": "C8H8Cu3Na2O16", "space_group": "P-1", "property": "band gap and magnetic moments under pressure", "method": {"name": "r²SCAN+rVV10, from cells of slightly less and more volume with the shape and atoms relaxed, at 0 K", "program": "dft", "known_error": "In our tests of r²SCAN on nine mostly stiff crystals without moments, the gap's dE/d ln V was on average 1.0 eV from the measured one and its dE/dP 7 meV per GPa, though a soft crystal's error per GPa can be many times that, and those tests say nothing of a magnet's slopes."}, "notes": ["The remaining notes are on the crystal's structure and ground state.", "r²SCAN binds monovalent Cu in oxides too weakly against divalent Cu and the metal, by about 0.1 eV for each Cu atom in our test against measurement. So it makes Cu₂O unstable against CuO and Cu, though the real one is stable.", "Without a U, the gap in r²SCAN+rVV10 of a compound with moments on an open d shell can be several times too narrow.", "r²SCAN+rVV10 can choose the wrong magnetic order, or give one to a crystal that really has none."], "caution": "Some of these results are doubtful; see the notes after them.", "values": {"gap_slope_with_pressure_meV_per_GPa": 25.4, "gap_slope_with_log_volume_eV": -0.43, "least_direct_gap_slope_with_log_volume_eV": -0.4, "log_moment_slope_with_log_volume": 0.04, "hydrostatic_bulk_modulus_GPa": 16.7}, "structure": {"cell": {"a": 7.544, "b": 7.502, "c": 8.651, "alpha": 112.08, "beta": 107.71, "gamma": 99.26}, "sites": [["Na", "2i", 0.4485, 0.2225, 0.4754], ["Cu", "1a", 0, 0, 0], ["Cu", "2i", 0.1146, 0.4643, 0.4198], ["H", "2i", 0.1702, 0.684, 0.049], ["H", "2i", 0.1827, 0.2335, 0.7556], ["H", "2i", 0.361, 0.9804, 0.8503], ["H", "2i", 0.435, 0.4593, 0.1314], ["C", "2i", 0.1282, 0.3144, 0.6779], ["C", "2i", 0.2529, 0.8331, 0.7473], ["C", "2i", 0.2647, 0.8286, 0.1692], ["C", "2i", 0.3217, 0.3732, 0.1554], ["O", "2i", -0.0006, 0.3904, 0.7108], ["O", "2i", 0.0945, 0.7881, 0.7649], ["O", "2i", 0.1918, 0.224, 0.0153], ["O", "2i", 0.2015, 0.3228, 0.5666], ["O", "2i", 0.2077, 0.9839, 0.1866], ["O", "2i", 0.2986, 0.7269, 0.6233], ["O", "2i", 0.3362, 0.4343, 0.3161], ["O", "2i", 0.4195, 0.837, 0.28]], "relaxed_in": "r²SCAN+rVV10", "starting_structure": "a measured one from the Crystallography Open Database"}, "ground_state": {"method": "r²SCAN+rVV10", "program": "dft", "energy_above_hull_meV_per_atom": 156, "band_gap_eV": 1.22, "magnetic_order": "antiferromagnetic"}, "notes_on_the_results": {"notes": ["With 2% less and more volume (steps of 0.02 in ln V), and the shape and atoms relaxed, in the same magnetic order, the pressure changes by +0.34 and −0.33 GPa, which is a bulk modulus of 16.7 GPa. Each 1% of volume changes a by 0.26%, b by 0.65% and c by 0.29%, and the angles too.", "The r²SCAN+rVV10 gap changes by +10 meV when squeezed and by −7 meV when stretched, so dE/d ln V is −0.43 eV and dE/dP is 25.4 meV per GPa.", "The least direct gap changes by +10 meV when squeezed and by −6 meV when stretched, so its dE/d ln V is −0.40 eV and its dE/dP is 23.7 meV per GPa.", "The integral of the spin density's size, which is 0.09 μB per atom, changes by −0.09% when squeezed and by +0.09% when stretched, so d ln m/d ln V is 0.04.", "A slope of under 1 eV in the volume is within the method's error, so even its sign is unsure.", "The remaining notes are on the crystal's structure and ground state.", "Its volume ends 6% smaller than in the measured structure from which it began."]}, "run_times": {"this_property": ["r²SCAN+rVV10 relaxation in a fixed cell, 11 runs (74 atoms, 48 k-points, spin-polarised): from 2.6 min (3 steps) to 6.9 min (8 steps) on 16 vCPUs, summing to 41 min.", "r²SCAN+rVV10 single point with band energies, 3 runs (74 atoms, 48 k-points, bands at 28 k-points, spin-polarised): 57 to 65 s each on 16 vCPUs (AMD EPYC), summing to 3.0 min.", "Together these used 12 vCPU-hours."]}}